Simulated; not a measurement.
{"property": "energy of a planar fault in a random alloy", "host": "CdTe", "host_structure": "zinc-blende", "alloy": "Cd(1−x)Zn(x)Te at x = 0.083", "fault": "intrinsic stacking fault on (1 1 1)", "series": ["The intrinsic stacking fault on (1 1 1) in zinc-blende Cd(1−x)Zn(x)Te", "The intrinsic stacking fault on (1 1 1) in zinc-blende CdTe with a guest on a twelfth of the sites of Cd"], "definition": "The energy is the excess over the same cell before it slips, for each unit of area. It's the mean over six planes, each slipped in turn in its three directions, with no atoms changing places, and so with no segregation. The alloy is taken as random, in the host's structure, and needn't be stable so.", "method": "r²SCAN, with plane waves and PAW, in a leaning periodic cell of 144 atoms with no vacuum, and one fault in its 23 Å. The cell is a special quasirandom one of our own making, with as many guests in each plane, annealed so that their pairs, and the changes in those on slipping, are near a random alloy's. Its volume and atoms were relaxed. After each slip the atoms and the cell's height relaxed again. The plane waves faded out smoothly about a cutoff of 390 eV, with Gaussian smearing of 0.02 eV, and energies are taken to zero width. The k-mesh was 2×2×1, shifted off Γ. The DFT code's search for lower electronic states ran on each final structure, and included magnetic ones. HSE06 and PBEsol repeated every slip as single points on r²SCAN's structures, at 300 and 300 eV. The structures were scaled by 0.990 for PBEsol, which brings the pure host to that functional's own volume. There is no spin–orbit coupling, and no vibration or temperature. r²SCAN took 3 such cells, from different seeds, and the energy is their mean. The other methods took the first alone, and add r²SCAN's change from that to the mean. The details below are the first's.", "known_errors": "The changes from the pure host missed their check against six measured alloys, of Cu, Ag, Ni and Ge. All fell, as measured, but five fell too far, and the median error was 91% (19 mJ/m²). In Cu that can take the energy below zero, where the measured ones stay positive. The one semiconductor was GeSi, whose measured change is within its own error. Real alloys needn't be random. Denser k-meshes moved three metallic alloys' energies by about 2 mJ/m² or less, which is up to a third of a small one. Six pure metals in this short cell were within 3 mJ/m² of their own records, which is 16% for Ag. Dilute cells from different seeds can be alike, and then understate the error.", "fault_energy_mJ_per_m2": {"r2SCAN": 10.0, "HSE06": 9.8, "PBEsol": 12.2}, "agreement": "The methods agree on the sign. They span 2.4, or 22% of their mean size.", "by_cell_r2SCAN_mJ_per_m2": [10.1, 10.1, 10.0], "by_slip_mJ_per_m2": {"r2SCAN": [9.7, 9.6, 9.6, 8.4, 11.0, 10.2, 12.3, 10.1, 10.3, 10.3, 8.4, 10.5, 11.1, 9.8, 11.3, 8.6, 10.1, 10.0], "HSE06": [9.5, 9.5, 9.4, 8.4, 10.6, 10.0, 11.8, 10.0, 10.1, 10.1, 8.4, 10.2, 10.8, 9.7, 10.9, 8.5, 9.8, 9.8], "PBEsol": [11.8, 11.8, 11.8, 10.6, 13.0, 12.3, 14.3, 12.2, 12.4, 12.4, 10.7, 12.6, 13.1, 12.0, 13.3, 10.8, 12.2, 12.1]}, "standard_deviation_of_single_slips_r2SCAN_mJ_per_m2": 1.0, "at_the_fault_r2SCAN": {"on_the_coarser_mesh_mJ_per_m2": 10.1, "expansion_along_the_normal_ang": 0.018, "bonds_across_a_plane": {"Cd–Te": {"count": 33.0, "mean_ang": 2.839}, "Te–Zn": {"count": 3.0, "mean_ang": 2.674}}}, "before_the_slip_r2SCAN": {"a_ang": 6.519, "a_over_the_host's": 0.9942, "bonds_in_the_cell": {"Cd–Te": {"count": 264.0, "mean_ang": 2.837}, "Te–Zn": {"count": 24.0, "mean_ang": 2.675}}, "mean_bader_charges_e": {"Cd": 0.62, "Zn": 0.63, "Te": -0.62}, "cell_ang": [[13.83, -7.985, 0.0], [0.0, 15.969, 0.0], [0.0, 0.0, 22.584]], "atoms_ang": ["Cd 2.324 1.338 0.468", "Cd 4.658 5.313 0.484", "Cd 6.956 1.380 0.505", "Zn 9.217 5.279 0.498", "Cd 11.476 1.378 0.511", "Cd -0.009 13.295 0.444", "Cd 2.294 9.355 0.431", "Cd 4.590 -2.657 0.412", "Cd 6.937 9.265 0.478", "Cd 9.214 -2.674 0.485", "Cd 11.502 -6.706 0.476", "Cd 0.008 5.319 0.451", "Te 2.330 1.344 3.300", "Te 4.608 5.287 3.318", "Te 7.038 1.404 3.345", "Te 9.225 5.177 3.185", "Te 11.412 1.412 3.349", "Te 0.035 13.316 3.284", "Te 2.281 9.335 3.269", "Te 4.621 -2.649 3.257", "Te 6.917 9.278 3.307", "Te 9.195 -2.655 3.319", "Te 11.511 -6.676 3.307", "Te -0.025 5.345 3.287", "Cd 4.655 2.623 4.301", "Cd 6.963 6.585 4.199", "Zn 9.224 2.685 4.187", "Cd 11.492 6.594 4.185", "Cd -0.031 10.657 4.248", "Cd 2.336 -1.316 4.269", "Cd 4.607 10.650 4.220", "Cd 6.899 -1.283 4.263", "Cd 9.208 -5.327 4.258", "Cd 11.496 -1.287 4.237", "Cd -0.003 2.667 4.225", "Cd 2.302 6.664 4.222", "Te 4.612 2.486 7.143", "Te 6.929 6.612 7.037", "Te 9.227 2.684 6.867", "Te 11.543 6.665 7.028", "Te 0.042 10.674 7.079", "Te 2.427 -1.263 7.110", "Te 4.612 10.629 7.054", "Te 6.788 -1.255 7.107", "Te 9.176 -5.294 7.090", "Te 11.497 -1.301 7.068", "Te -0.012 2.668 7.056", "Te 2.311 6.620 7.058", "Cd 0.039 -0.002 8.000", "Cd 2.330 3.943 8.004", "Zn 4.606 -0.037 8.042", "Cd 6.919 3.931 7.958", "Cd 9.165 0.055 7.960", "Cd 11.509 3.988 7.951", "Cd 0.008 7.990 7.997", "Cd 2.354 12.023 8.034", "Cd 4.625 7.956 8.000", "Cd 6.866 -3.940 8.037", "Cd 9.222 7.984 7.994", "Cd 11.510 -3.976 7.999", "Te 0.015 0.014 10.838", "Te 2.311 3.955 10.836", "Te 4.608 -0.143 10.728", "Te 6.925 3.960 10.794", "Te 9.206 0.038 10.807", "Te 11.541 4.005 10.790", "Te 0.019 8.006 10.829", "Te 2.427 12.045 10.872", "Te 4.617 7.953 10.839", "Te 6.788 -3.918 10.875", "Te 9.195 8.011 10.827", "Te 11.494 -3.969 10.828", "Cd 2.374 1.278 11.785", "Cd 4.623 5.279 11.793", "Cd 6.846 1.293 11.758", "Cd 9.221 5.327 11.746", "Cd 11.530 1.348 11.775", "Cd 0.036 13.305 11.751", "Cd 2.335 9.349 11.767", "Zn 4.605 -2.637 11.717", "Cd 6.884 9.360 11.786", "Cd 9.168 -2.634 11.753", "Cd 11.519 -6.643 11.764", "Cd 0.003 5.326 11.753", "Te 2.450 1.375 14.636", "Te 4.612 5.171 14.637", "Te 6.784 1.398 14.604", "Te 9.214 5.330 14.576", "Te 11.516 1.356 14.610", "Te 0.019 13.323 14.587", "Te 2.298 9.298 14.598", "Te 4.608 -2.645 14.397", "Te 6.887 9.311 14.620", "Te 9.201 -2.650 14.589", "Te 11.546 -6.638 14.595", "Te 0.001 5.320 14.583", "Zn 4.619 2.654 15.535", "Cd 6.885 6.623 15.532", "Cd 9.165 2.659 15.516", "Cd 11.527 6.658 15.523", "Cd 0.010 10.666 15.580", "Cd 2.355 -1.330 15.522", "Cd 4.580 10.705 15.511", "Cd 6.867 -1.305 15.474", "Cd 9.216 -5.327 15.549", "Cd 11.521 -1.325 15.526", "Cd 0.064 2.649 15.516", "Cd 2.333 6.617 15.525", "Te 4.631 2.646 18.213", "Te 6.885 6.672 18.363", "Te 9.237 2.667 18.350", "Te 11.523 6.654 18.354", "Te 0.104 10.734 18.424", "Te 2.329 -1.469 18.369", "Te 4.476 10.740 18.363", "Te 6.907 -1.343 18.311", "Te 9.196 -5.350 18.386", "Te 11.544 -1.326 18.357", "Te 0.017 2.632 18.348", "Te 2.294 6.660 18.355", "Cd 0.041 -0.047 19.275", "Cd 2.341 3.974 19.251", "Cd 4.600 -0.003 19.258", "Cd 6.910 3.990 19.291", "Cd 9.213 -0.008 19.274", "Cd 11.543 4.001 19.332", "Cd 0.006 8.035 19.309", "Zn 2.302 11.989 19.284", "Cd 4.579 8.047 19.278", "Cd 6.867 -4.000 19.287", "Cd 9.212 7.947 19.356", "Cd 11.528 -4.007 19.290", "Te 0.015 0.001 22.108", "Te 2.341 4.001 22.090", "Te 4.652 0.039 22.099", "Te 7.032 4.056 22.141", "Te 9.216 -0.012 22.109", "Te 11.412 4.061 22.172", "Te -0.042 8.014 22.141", "Te 2.289 11.996 21.956", "Te 4.600 7.985 22.112", "Te 6.915 -4.029 22.117", "Te 9.219 7.808 22.198", "Te 11.519 -4.028 22.124"]}, "run_times": ["r²SCAN relaxation of the perfect crystal, in the DFT code (2 atoms): 9 s on 8 vCPUs (AMD EPYC).", "r²SCAN relaxation and single point of the perfect alloy, in the DFT code, 3 runs (144 atoms): 1,086 to 1,455 s each on 16 vCPUs (AMD EPYC 9755, Intel Xeon).", "r²SCAN relaxation and single point of the alloy, slipped on one plane, in the DFT code, 54 runs (144 atoms): 434 to 2,140 s each on 16 vCPUs (AMD EPYC, AMD EPYC 9755, Intel Xeon).", "HSE06 single points on r²SCAN's structures, in the DFT code (144 atoms): 421 s on one H100.", "PBEsol search for the perfect crystal's volume, in the DFT code (2 atoms): 4 s on 8 vCPUs (AMD EPYC).", "PBEsol single points on r²SCAN's structures, in the DFT code, 19 runs (144 atoms): 127 to 772 s each on 16 vCPUs (AMD EPYC, AMD EPYC 9755, Intel Xeon, Intel Xeon 6975P-C)."]}